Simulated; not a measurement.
{"fragment": "AlH(iPr-amd)", "formula": "AlC8H18N2", "abbreviations": {"iPr-amd": "N,N'-diisopropylacetamidinate, C8H17N2"}, "face": "θ-CuAl₂(001)", "about": "Part of a network of reactions for the thermal atomic layer deposition of CuAl2 on itself. The slab was cut from the crystal at rev-vdW-DF2's lattice (a = 6.044, c = 4.870 Å), and is 7.1 Å thick, with its lowest 55% of atoms held and Al outermost. In rev-vdW-DF2 it had the lowest surface energy of 29 endings of 9 low-index faces that aren't polar, each in its smallest cell, at chemical potentials midway between those of the film's equilibria with its two neighbouring solids. In rev-vdW-DF2's tests of this slab with Cl, CO and an adatom, a finer k-mesh than the energies' moved an energy of adsorption by up to 0.07 eV (5.8%), a wider cell (where the site was the same) by 0.02 eV (1.8%), and more held layers by 0.10 eV (8.0%), where the percentages are of those energies' mean size. The film is taken to be this form of the crystal, though it may grow in another, or be amorphous.", "method": "Plane-wave PAW DFT. rev-vdW-DF2 made the structures and vibrations, from starts that learned potentials proposed, and r²SCAN+rVV10, optB88-vdW and RPBE are single points on those structures. optB88-vdW is close kin to rev-vdW-DF2, so their agreement shows little, and RPBE has no dispersion, so it binds large fragments too weakly. A star marks what is adsorbed. Each fragment is alone in its cell on a clean face, where a film that grows is crowded and rough. Energies are electronic, with no zero-point energy unless they say so. The slab is Al80Cu30, with its lowest 60 atoms held, in a cell of 1.83 nm² by 25 Å, with a dipole correction. Its k-mesh is 2×2 shifted for structures and 3×3 for energies, which are extrapolated from a Gaussian smearing of 0.2 eV. Each energy had a search for lower electronic states. rev-vdW-DF2's also tested for a magnet, and the other methods have spin only where it found one. Free molecules and solids were relaxed in rev-vdW-DF2 too, in cells and meshes of their own, and each method has one cutoff for them and the slab. Atoms count as bonded within 1.22 times the sum of their covalent radii plus 0.1 Å, and hollows of different stacking aren't told apart. Wavenumbers are with the slab held still, so by the reduced mass the stretch of a bond to one of its atoms is too low, by up to about half where that atom is much the lighter.", "search": "The learned potential PET-MAD relaxed 112 starts, which were made by docking it at random sites. It then tried 96 changes to the lowest. Another learned potential relaxed 144 more starts. DFT relaxed 4 of the proposed structures.", "known_errors": ["Against 9 binding energies of H, O and small molecules on Ru, Rh and Ir, derived from measurements, the mean absolute error was 0.33 eV (29% of the mean size) in rev-vdW-DF2, 0.49 (43%) in r²SCAN+rVV10, 0.33 (29%) in optB88-vdW and 0.29 (25%) in RPBE. In rev-vdW-DF2, all of them were too strong. RPBE's error is mostly that of NH₃ and two alkanes, which it binds too weakly or not at all. In rev-vdW-DF2, 7 differences between them of over 0.2 eV (0.61 on average) were 25% off, and 100% had the right sign. So rev-vdW-DF2 missed our pass mark (0.2 eV and 25%, with differences under 50% off and 85% right in sign). Trends between faces are barely tested. No measured case had a halogen, a precursor or a large ligand, or was on Mo or a compound.", "In all 26 whole reactions that were checked against tabulated enthalpies (of metal halides, carbonyls and RuO₄), all four methods put the way from the gaseous precursor to the film too far uphill, by a mean 1.6 to 1.9 eV a molecule (47% to 57% of the mean size). Their spread doesn't show this error, and how it's shared among the steps is unknown.", "A random 75 early fragments were searched again, about three times as hard and from another seed. In rev-vdW-DF2 that found a state over 0.1 eV lower (3% of a mean formation energy) in 6 of them, by at most 0.8 eV. The larger ones among them had had about 50 to 65 starts on PET-MAD, where later ones have 112."], "first_starts_that_became_something_else_on_PET-MAD": {"Al(iPr-amd)* + H*": 5}, "formation_energy_eV": {"reaction": "Al(solid) + 8 CH4(g) + 2 NH3(g) → AlH(iPr-amd)* + 10 H2(g)", "rev-vdW-DF2": 4.72, "r²SCAN+rVV10": 5.73, "optB88-vdW": 4.29, "RPBE": 8.19, "range": "3.90 eV, 68% of their mean size (1.44 eV without RPBE)", "signs": "agree"}, "in_rev-vdW-DF2": {"bonded": "Al to 2 Al; C to 1 Al; N to 1 Al (×2)", "bonds_to_the_slab_Å": {"Al1–Al(s)": [2.55, 3.03], "C6–Al(s)": [2.09], "N7–Al(s)": [2.02], "N18–Al(s)": [2.0]}, "own_bonds_Å": {"Al1–C6": 2.5, "C2–C6": 1.52, "Al1–N7": 1.97, "C6–N7": 1.56, "N7–C8": 1.51, "C8–C10": 1.53, "C8–C14": 1.53, "Al1–N18": 1.97, "C6–N18": 1.56, "N18–C19": 1.51, "C19–C21": 1.53, "C19–C25": 1.53, "Al1–H29": 1.61}, "bader_charge_e": "not given, as its basins were doubtful", "work_function_eV": {"clean": 4.06, "with_it": 3.69}, "largest_move_of_a_slab_atom_Å": 0.62, "poses_and_their_eV_above_it_on_the_structures_mesh": [["Al to 2 Al; C to 1 Al; N to 1 Al (×2)", 0.0], ["Al to 4 Al and 1 Cu; C to 1 Al; N to 1 Al (×2); H to 1 Al", 0.03], ["Al to 4 Al and 1 Cu; C to 1 Al; N to 1 Al (×2)", 0.04], ["Al to 4 Al and 1 Cu; N to 1 Al; H to 1 Al", 0.26]], "structure_Å": "Al1 0.00 0.00 2.43; C2 3.52 -0.55 3.25; H3 4.07 -1.48 3.08; H4 4.25 0.26 3.19; H5 3.13 -0.58 4.29; C6 2.46 -0.38 2.17; N7 1.70 0.98 2.26; C8 2.00 1.92 3.40; H9 2.11 1.30 4.31; C10 3.26 2.77 3.21; H11 4.15 2.18 2.96; H12 3.11 3.51 2.41; H13 3.47 3.32 4.14; C14 0.81 2.86 3.63; H15 1.02 3.52 4.49; H16 0.66 3.51 2.75; H17 -0.12 2.32 3.83; N18 1.32 -1.44 2.24; C19 1.26 -2.40 3.40; H20 1.43 -1.82 4.32; C21 2.26 -3.56 3.36; H22 2.21 -4.11 4.31; H23 1.99 -4.27 2.55; H24 3.29 -3.25 3.19; C25 -0.15 -2.99 3.47; H26 -0.23 -3.67 4.34; H27 -0.37 -3.58 2.57; H28 -0.93 -2.22 3.59; H29 -0.60 0.08 3.92; Al(s) 1.39 1.83 0.45; Al(s) -1.12 -0.02 0.14; Al(s) 3.36 -0.33 0.29; Al(s) 1.16 -2.22 0.40"}, "run_times": ["a search for a fragment's poses with the learned potential PET-MAD (139 atoms): 933 s on 16 vCPUs (AMD EPYC).", "relaxations with a learned potential, and not DFT (139 atoms): 28 s on one shared H100.", "rev-vdW-DF2 relaxation of a slab, 5 runs (110 to 139 atoms): 31 to 350 s each on 16 vCPUs (AMD EPYC, Intel Xeon).", "rev-vdW-DF2 single point on a slab, with a search for lower electronic states, 4 runs (110 to 139 atoms): 31 to 241 s each on 16 vCPUs (AMD EPYC).", "r²SCAN+rVV10 single point on a slab, with a search for lower electronic states, 2 runs (110 to 139 atoms): 165 to 193 s each on 16 vCPUs (AMD EPYC).", "optB88-vdW single point on a slab, with a search for lower electronic states, 2 runs (110 to 139 atoms): 66 to 70 s each on 16 vCPUs (AMD EPYC).", "RPBE single point on a slab, with a search for lower electronic states, 2 runs (110 to 139 atoms): 41 to 54 s each on 16 vCPUs (AMD EPYC).", "rev-vdW-DF2 force constants of an adsorbate by finite differences in the DFT code, 5 runs (139 atoms): 566 to 1,616 s each on 16 vCPUs (AMD EPYC)."]}